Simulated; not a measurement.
{"formula": "Li2Pd3B", "space_group": "P4_332", "property": "sound speeds, the Debye temperature, and rough estimates of the thermal conductivity", "method": {"name": "Christoffel's equation for sound, starting from the crystal as relaxed in r²SCAN", "program": "dft", "run_in": "r²SCAN", "by_quantity": ["Debye temperature, longitudinal speed of sound, transverse speed of sound: r²SCAN, from the elastic constants"], "in_general": "The elastic constants, from strained cells in the ground state's own method, give the speeds and the Debye temperature. Cahill's model gives the conductivity of a glass, and Slack's formula a rough one for the crystal, with no scattering calculated and the anharmonicity guessed from Poisson's ratio. In our test on 51 measured crystals, with r²SCAN's elastic constants, Slack's was typically off by a factor of 2.6, either way. The ground state's own program gives the stresses. Our own scripts fit the elastic constants to them, and apply the published formulas."}, "caution": "Some of these results are doubtful; see the notes after them.", "structure": {"cell": {"a": 6.772}, "sites": [["Li", "8c", 0.4454, 0.4454, 0.4454], ["Pd", "12d", 0.125, 0.6938, 0.5562], ["B", "4a", 0.125, 0.125, 0.125]], "relaxed_in": "r²SCAN", "starting_structure": "a measured one from the Crystallography Open Database"}, "values": {"longitudinal_sound_speed_of_a_polycrystal_in_km/s": 4.79, "shear_sound_speed_of_a_polycrystal_in_km/s": 2.08, "Debye_mean_of_the_sound_speeds_in_km/s": 2.31, "highest_sound_speed_in_any_direction_in_km/s": 5.09, "lowest_sound_speed_in_any_direction_in_km/s": 1.52, "acoustic_impedance_of_a_polycrystal_in_MRayl": 35.3, "Debye_temperature_from_the_elastic_constants_in_K": 293, "least_lattice_thermal_conductivity_at_300_K_by_Cahill's_model_in_W/(m_K)": 0.82, "lattice_thermal_conductivity_at_300_K_by_Slack's_formula_in_W/(m_K)": null}, "notes_on_the_results": {"notes": ["Sound, from the elastic constants by the DFT code's r²SCAN: in a polycrystal 4.79 km/s lengthwise and 2.08 in shear, from a bulk modulus of 127 GPa, a shear modulus of 31.7 GPa and a density of 7.36 g/cm³. Its acoustic impedance is 35.3 MRayl.", "The three waves' speeds in km/s are 4.51, 2.56 and 2.56 along a. Over all directions they range from 1.52 to 5.09.", "Debye temperature: 293 K, from a mean speed of 2.31 km/s, which is over the single crystal's directions and weights the slowest waves most.", "Cahill's model gives 0.82 W/(m K) at 300 K for the conductivity that its lattice would have as a glass, which is roughly the least that it could have.", "In r²SCAN it is a metal, whose electrons carry and scatter heat, so Slack's estimate is left out.", "A strain moves atoms by up to 0.11 Å, so a constant may depend on the strain's size."]}, "run_times": {"this_calculation": ["r²SCAN relaxation in a fixed cell for the elastic constants, 7 runs (24 atoms, 10×10×10 k-mesh): from 49 s (3 steps) to 11 min (10 steps) on 16 vCPUs, summing to 46 min.", "r²SCAN single point for the elastic constants (24 atoms, 10×10×10 k-mesh): 15 s on 16 vCPUs (AMD EPYC).", "Together these used 12 vCPU-hours."]}}